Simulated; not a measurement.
{"formula": "Mg4Ag5", "space_group": "P6_3/mcm", "property": "Bader charges", "method": {"name": "r²SCAN, with Bader's analysis of the density", "program": "our DFT code", "known_error": "In our tests on over 100 crystals, our DFT code's and VASP's mean charges of an element differed by 0.01 e in the median, and by about 0.3 e at most, in perchlorates, where our DFT code's match a calculation with all the electrons."}, "notes": ["Sites are numbered by element in the order of the structure's list, and are given only where an element's atoms differ by 0.05 e or more.", "A Bader charge is not an oxidation state: in a salt it's usually smaller, and in an alloy it also counts how the atoms share the space.", "Our own script averages the atoms' charges, and gives any maximum of the density on a bond between two like atoms of a non-metal or metalloid to those atoms.", "Electrons between the atoms, as in an electride, count as an atom's unless the density has a maximum there."], "structure": {"cell": {"a": 8.135, "c": 5.702}, "sites": [["Mg", "2b", 0, 0, 0], ["Mg", "6g", 0.3573, 0, 0.25], ["Ag", "4d", "1/3", "2/3", 0], ["Ag", "6g", 0.6875, 0, 0.25]], "relaxed_in": "r²SCAN", "starting_structure": "a calculated one from the Alexandria database"}, "values": {"mean_charges_e": {"Mg": 1.54, "Ag": -1.23}, "charges_of_unlike_sites_e": {"Mg1": 1.49, "Mg2": 1.55, "Ag1": -0.69, "Ag2": -1.59}, "mean_basin_volumes_Å3": {"Mg": 6.4, "Ag": 27.5}}, "ground_state": {"method": "r²SCAN", "program": "our DFT code", "energy_above_hull_meV_per_atom": 60, "magnetic_order": "none"}, "run_times": {"this_property": ["Our DFT code, r²SCAN single point with Bader charges (18 atoms, 324 k-points): 51 s on 4 vCPUs (Intel Xeon)."]}}